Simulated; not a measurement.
{"formula": "BiIn2GaS6", "space_group": "P2_1/m", "property": "surface energy and band edges", "of": {"face": "(2 0 -1)", "termination": "S, with BiS at 0.11 Å beneath it as cut"}, "method": {"name": "r²SCAN+rVV10 on a slab, with HSE06 for the band edges that are marked so", "program": "dft", "known_error": "In our tests on ten faces, ionisation energies were on average 0.4 eV off in HSE06 and 0.8 in r²SCAN, and up to 1.1 and 1.7 too low (MgO), and seven faces' affinities 0.3 and 0.4 eV off on average, and up to 0.9 and 1.2; the surface energy is untested."}, "notes": ["The band edges are the crystal's own, and leave out the face's states in the gap.", "Layers, chains or molecules can stay where the learned potential left them, with forces under the limit, so the outer atoms' moves are unsure.", "The cut breaks 2.4 In–S (2.72 Å) bonds per nm², besides 4.8 Bi–S (3.22 Å) contacts, for the two new faces together.", "The slab is bare and stoichiometric. A learned potential (PET-OMat) chose its cut and starting positions, from which r²SCAN+rVV10 relaxed it, with its middle held. A reconstruction may have been missed.", "The remaining notes are on the crystal's structure and ground state.", "Without spin–orbit coupling, the gap in r²SCAN+rVV10 of a compound of Pb, Bi or Po can be far wider than the real one, as it is in PbTe and Bi₂Te₃.", "With spin–orbit coupling a gap in r²SCAN+rVV10 is usually too narrow, so it needn't be nearer the real one than the gap without."], "structure": {"cell": {"a": 11.186, "b": 3.8, "c": 12.283, "beta": 116.81}, "sites": [["Bi", "2e", 0.0936, 0.25, 0.388], ["In", "2e", 0.2401, 0.25, 0.7764], ["In", "2e", 0.4498, 0.25, 0.3563], ["Ga", "2e", 0.6666, 0.25, 0.9058], ["S", "2e", 0.0109, 0.25, 0.7803], ["S", "2e", 0.2381, 0.25, 0.1309], ["S", "2e", 0.4584, 0.25, 0.7336], ["S", "2e", 0.6418, 0.25, 0.0769], ["S", "2e", 0.656, 0.25, 0.5688], ["S", "2e", 0.8593, 0.25, 0.396]], "relaxed_in": "r²SCAN+rVV10", "starting_structure": "a calculated one from the Materials Project", "slab": {"atoms": 60, "thickness_A": 16.8, "surface_cell": {"a": 3.8, "b": 21.92, "gamma": 90.0}}}, "values": {"surface_energy_J_per_m2": 0.38, "ionisation_energy_eV": 6.3, "electron_affinity_eV": 4.08, "ionisation_energy_hse06_eV": 6.59, "electron_affinity_hse06_eV": 3.87, "gap_at_face_eV": 1.23, "filled_surface_states_above_valence_top_eV": 0.54, "empty_surface_states_below_conduction_bottom_eV": 0.44, "tensile_surface_stress_averaged_over_directions_N_per_m": 0.2, "outer_atoms_move_out_from_slab_middle_A": {"S": 0.02}}, "ground_state": {"method": "r²SCAN+rVV10", "program": "dft", "energy_above_hull_meV_per_atom": 0, "magnetic_order": "none"}, "notes_on_the_results": {"notes": ["The values leave out spin–orbit coupling, which takes the crystal's gap from 2.22 to 1.91 eV, and can move both band edges."]}, "run_times": {"this_property": ["The learned potential PET-OMat, first guess at the structure, which DFT may not use (20 atoms): 8 s on 4 vCPUs (Intel Xeon).", "The learned potential PET-OMat, screening and relaxations of candidate slabs, 3 runs (at most 128 atoms): from 49 s (1 face) to 5.2 min (13 faces) on 16 vCPUs, summing to 7.1 min.", "r²SCAN+rVV10 relaxation in a fixed cell, 6 runs (cell with vacuum): from 16 s (40 atoms, 5 k-points, 6 steps) to 53 s (60 atoms, 10 k-points, 6 steps) on 16 vCPUs (AMD EPYC), summing to 3.5 min.", "r²SCAN+rVV10 single point, 6 runs (cell with vacuum): from 16 s (40 atoms, 4 k-points) to 34 s (40 atoms, 6 k-points) on 16 vCPUs, summing to 2.5 min.", "r²SCAN+rVV10 single point, 6 runs: from 16 s (20 atoms, 36 k-points) to 31 s (20 atoms, 12 k-points, cell with vacuum) on 4 vCPUs, summing to 2.3 min.", "r²SCAN+rVV10 single point with band energies, 3 runs (cell with vacuum): from 37 s (40 atoms, 12 k-points, bands at 21 k-points) to 64 s (60 atoms, 12 k-points, bands at 21 k-points) on 16 vCPUs (AMD EPYC), summing to 2.3 min.", "r²SCAN+rVV10 single point with band energies, 2 runs (20 atoms, bands at 1 k-point): 14 s (18 k-points) and 18 s (20 k-points) on 4 vCPUs (AMD EPYC).", "HSE06 single point with band energies (20 atoms, 20 k-points, bands at 5 k-points): 24 s on 32 vCPUs (AMD EPYC).", "HSE06 single point, 3 runs (cell with vacuum): from 5.2 min (20 atoms, 8 k-points) to 9.0 min (40 atoms, 4 k-points) on 16 vCPUs (AMD EPYC), summing to 22 min.", "Together these used 10 vCPU-hours.", "These runs were for 3 cuts of its faces together."]}}